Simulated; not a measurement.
{"formula": "TbInO3", "space_group": "P6_3cm", "property": "second-order optical susceptibility", "method": {"name": "r²SCAN perturbation theory to third order, for the electrons at low frequency with the ions held", "program": "Our DFT code for the response for the crystal's structure, with our own scripts for the figures over directions", "known_error": "In our tests on 17 crystals with gaps over 1.5 eV in r²SCAN, a main entry was typically 15% from the one measured with infrared light and at worst 3 times it, in NaNO₂, and small entries were far rougher."}, "notes": ["The response has local fields but no excitons, and keeps r²SCAN's own gap, which is about 2.6 eV on its k-mesh, though a mesh can miss the band edges.", "d is half of χ⁽²⁾, in Voigt's notation with x along a and z along c. Symmetry, and Kleinman's at low frequency, gives the entries that aren't listed, and all change sign in the inverted crystal.", "A powder's d is Kurtz and Perry's root mean square over orientations, which ignores phase matching. The largest d is a size, without its sign.", "Miller's ratio is the powder's d over the cube of the mean linear susceptibility.", "The tests that give the known error had no compound of Tb.", "The remaining notes are on the crystal's structure and ground state.", "Tb is calculated as trivalent, with its 4f electrons held in the core, so their moment and levels are left out. Its PAW file is pslibrary's, regenerated with an added f projector that was set by agreement with VASP.", "Tb's filled 4f level can really lie above the anions' bands, and narrow the gap greatly.", "The gap in r²SCAN is usually too narrow, unless a real 4f level lies inside it."], "caution": "The crystal's structure or ground state is in some doubt; see the notes after the results.", "structure": {"cell": {"a": 6.312, "c": 12.279}, "sites": [["Tb", "2a", 0, 0, 0], ["Tb", "4b", "1/3", "2/3", 0.0374], ["In", "6c", 0.3335, 0, 0.2712], ["O", "2a", 0, 0, 0.3027], ["O", "4b", "1/3", "2/3", 0.2429], ["O", "6c", 0.3053, 0, 0.1004], ["O", "6c", 0.3626, 0, 0.4402]], "relaxed_in": "r²SCAN", "starting_structure": "a measured one from the Crystallography Open Database"}, "values": {"powder_d_pm_per_V": 0.76, "largest_d_with_pump_and_harmonic_polarised_alike_pm_per_V": 0.83, "light_polarised_for_that_d": "at θ = 59° from z, at any φ", "d_pm_per_V": {"d31": -0.81, "d33": 0.61}, "refractive_indices_for_light_polarised": {"across c": 2.034, "along c": 2.058}, "miller_ratio_pm_per_V": 0.024}, "ground_state": {"method": "r²SCAN", "program": "our DFT code", "energy_above_hull_meV_per_atom": 0, "magnetic_order_without_4f_moments": "none"}, "notes_on_the_results": {"notes": ["The structure was relaxed with older ones, and in this build has forces of up to 0.17 eV/Å. That build's file for Tb also holds the 4f electrons in the core. It would give a slightly different structure, which could change the smaller entries, but all the values are for the printed structure.", "The remaining notes are on the crystal's structure and ground state.", "Learned potentials relaxed some other structures of this formula and put them higher, and DFT didn't calculate them, so one may still be lower."]}, "run_times": {"this_property": ["Our DFT code, r²SCAN DFPT Raman tensors and χ⁽²⁾ with their ground state (30 atoms, 32 k-points, further k-points of its own for the field's response): 9.9 min on 16 vCPUs (Intel Xeon)."]}}